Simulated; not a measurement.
{"formula": "InAlSeS2", "space_group": "Cmc2_1", "property": "refractive index and optical absorption", "method": {"name": "r²SCAN+rVV10 by independent particles, moved to HSE06's gap, without excitons, local fields, phonons or spin–orbit coupling", "program": "dft", "known_error": "In our tests on 54 crystals with direct gaps over 1.2 eV, it missed the refractive index measured below the gap by 3% on average, while Abbe numbers were about a quarter too high, and absorption near the edge was often only half the measured."}, "notes": ["Local fields would lower the index and the absorption most for light polarised perpendicular to its layers. In our tests on four layered semiconductors, that index less the one within the layers was 0.2 to 0.6 too high, so a large birefringence may be half the real one, and a small one many times too small or of the wrong sign.", "The onsets share the error of HSE06's gap. In our tests on 150 semiconductors to which it gave 1 to 4 eV, HSE06 missed the measured gap by 0.3 eV on average, and was up to about 1 eV too narrow in ionic ones.", "The remaining notes are on the crystal's structure and ground state.", "The gap in r²SCAN+rVV10 is typically 20 to 30% too narrow, by our tests."], "structure": {"cell": {"a": 3.845, "b": 19.583, "c": 6.201}, "sites": [["In", "4a", 0, 0.1683, 0], ["Al", "4a", 0, 0.3818, 0.0573], ["Se", "4a", 0, 0.0615, 0.7065], ["S", "4a", 0, 0.2799, 0.2392], ["S", "4a", 0, 0.3895, 0.7003]], "relaxed_in": "r²SCAN+rVV10", "starting_structure": "a calculated one, made by putting other elements into a structure from the Materials Project or the Crystallography Open Database and relaxing it with the learned potential PET-OMat"}, "values": {"refractive_index_at_long_wavelengths": 2.46, "electronic_permittivity": 6.03, "refractive_index_at_589_nm": 2.62, "refractive_index_at_589_nm_by_polarisation": {"along a": 2.62, "along b": 2.58, "along c": 2.65}, "birefringence_at_long_wavelengths": 0.069, "birefringence_at_589_nm": 0.068, "abbe_number": null, "onset_of_direct_absorption_at_1_per_μm_eV": 2.78, "onset_above_band_gap_eV": 0.24, "onset_of_direct_absorption_at_10_per_μm_eV": 3.33, "direct_absorption_at_589_nm_per_μm": 0, "efficiency_of_an_ideal_solar_cell_0.5_μm_thick_by_direct_absorption_percent": 7.0}, "ground_state": {"method": "r²SCAN+rVV10", "program": "dft", "energy_above_hull_meV_per_atom": 29, "magnetic_order": "none"}, "notes_on_the_results": {"notes": ["Every transition is moved up by 0.45 eV, which makes the least direct gap 2.68 eV, as in HSE06. The band gap in HSE06 is 2.54 eV, and without phonons nothing is absorbed between the two.", "The transition across r²SCAN+rVV10's least direct gap, at Γ, is weak: its Kane energy 2|p|²/m is 0.87 eV, as a mean over polarisations (0.00 along a, 0.00 along b and 2.6 along c). The first transition at that point whose mean Kane energy is 1 eV or more lies 0.09 eV higher.", "Some polarisation reaches 1 per μm at 2.75 eV, and at 2.94 eV all of them do, a spread of 0.19 eV. By axis, it is first reached at 2.94 eV along a, 2.76 eV along b and 2.75 eV along c.", "Up to 10 eV, the mean ε₂, smoothed, has peaks of 5.2 at 4.2 eV and 10 at 6.7 eV.", "The mean index rises by 0.1597 from 656 to 486 nm, for an Abbe number of 10.1, which doesn't count, since the crystal absorbs at or near those wavelengths.", "Sunlight (AM1.5G) offers 5.7 mA/cm² above the band gap of 2.54 eV, of which a film 500 nm thick on a mirror, with no reflection at its front, absorbs 3.4 by direct transitions. With only the radiative loss of a perfect absorber with that gap, a film's efficiency would be 7.0%."]}, "run_times": {"this_property": ["HSE06 single point with band energies (10 atoms, 48 k-points, bands at 4 k-points): 30 s on 16 vCPUs (AMD EPYC).", "r²SCAN+rVV10 single point with independent-particle optics, 2 runs (10 atoms, 80 k-points): 30 s (1 k-point for the optics, 18 empty bands) and 4.0 min (44 empty bands) on 4 vCPUs (AMD EPYC).", "Together these used 26 vCPU-minutes."]}}